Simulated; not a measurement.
{"formula": "AlSb", "space_group": "F-43m", "property": "the electronic and static permittivities, Born charges and optical vibrations at Γ", "method": {"name": "the dielectric response, starting from the crystal as relaxed in HSEsol", "program": "our DFT code", "run_in": "HSEsol", "as_run": ["Our DFT code calculated the response to a field and the vibrations at Γ by perturbation theory in HSEsol, for the relaxed crystal."], "by_quantity": ["birefringence: HSEsol, of the electrons alone, at long wavelengths; in size", "refractive index: HSEsol, of the electrons alone, at long wavelengths"], "in_general": "Perturbation theory gives the electronic permittivity and, except in most magnets, the Born charges. Where it can't take the ground state's functional, another stands in. Harmonic vibrations give the ions' part. Against measurements, r²SCAN's electronic permittivity was typically 5% off (HSE06's 2%), at worst 31% high or 66% low, and the top frequency 3%. Across 120 crystals, r²SCAN's static permittivity was typically 4% off below 20, and 21% above. Our DFT code gives the electrons' response and force constants. A repeat uses VASP. Our own scripts take slopes where runs give only forces or Berry phases, impose symmetry and sum rules, find the modes, and apply Gonze and Lee's formulas."}, "notes": ["Our DFT code calculated the response to a field and the vibrations at Γ by perturbation theory in HSEsol, for the relaxed crystal."], "structure": {"cell": {"a": 6.131}, "sites": [["Al", "4a", 0, 0, 0], ["Sb", "4c", 0.25, 0.25, 0.25]], "relaxed_in": "HSEsol", "starting_structure": "a measured one from the Crystallography Open Database"}, "values": {"electronic_permittivity": 9.98, "static_permittivity": 11.3, "refractive_index": 3.159, "birefringence": 0, "lowest_optical_vibration_at_Γ_in_cm⁻¹": 323, "highest_vibration_at_Γ_without_the_longitudinal_shift_in_cm⁻¹": 323, "highest_vibration_at_Γ_with_the_longitudinal_shift_in_cm⁻¹": 343}, "notes_on_the_results": {"notes": ["Electronic permittivity ε∞, with the ions held: 9.98. Well below the gap and above the vibrations, the mean gives a refractive index of 3.159.", "Born charges in e, as means over directions: Al +1.87, Sb −1.87.", "Static permittivity, with the ions free and the cell held: 11.3. The ions' part comes from the vibration at 323 cm⁻¹, whose kinetic energy is 82% Al and 18% Sb.", "Optical vibrations at Γ, without the longitudinal shift, in cm⁻¹: 323* (×3). Those marked * are infrared-active. With the field that a long polar wave brings, the highest frequency in any direction is 343 cm⁻¹."]}, "run_times": {"this_calculation": ["Our DFT code, HSEsol DFPT Γ-point phonons with their ground state (2 atoms, 6×6×6 k-mesh): 21 s on 16 vCPUs (Intel Xeon).", "Our DFT code, HSEsol single point (2 atoms, 4×4×4 k-mesh): 3 s on 16 vCPUs (Intel Xeon).", "Our DFT code, HSEsol DFPT permittivity and Born charges with their ground state (2 atoms, 4×4×4 k-mesh, 6×6×6 k-mesh for the field's response in a reduced basis, 3×3×3 k-mesh for the exact exchange in that response): 23 s on 16 vCPUs (Intel Xeon).", "Together these used 13 vCPU-minutes."]}}